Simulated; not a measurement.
{"formula": "BaGe2O5", "space_group": "Cmce", "property": "point defect", "of": {"defect": "interstitial H"}, "method": {"name": "HSE06 supercell at one k-point, with the atoms held where r²SCAN left them after a search in PBEsol, and corrected for its size", "program": "VASP 6.6.1, with our DFT code for the band gap and the permittivities, and pydefect 0.10.1 for the correction", "known_error": "Hydrogen's levels were 0.09 eV from measured ones on average in eight semiconductors, though in wide gaps it came out deep where a shallow state is also seen."}, "notes": ["Charges from +1 to −1 were calculated, in a supercell of 96 atoms whose images lie 9.7 Å apart. There, at one mean-value k-point, away from Γ, VASP relaxed eleven defect structures with PBEsol, and then, with r²SCAN, the best at each charge that the defect held. A relaxation stops, often at its first step in the second functional, once it is predicted to gain under 4 meV more in the first or 8 meV in the second, and that gain is counted. One that runs out of steps may have up to 50 meV left. The size correction (after Kumagai and Oba) uses a static permittivity of 11.1 to 14.9 by axis.", "Only its likeliest places were calculated, so a lower one may have been missed. Only the nearest neighbours are listed, so longer bonds may be left out.", "The remaining notes are on the crystal's structure and ground state.", "The measured crystal that matches it was made under high pressure, and may be only metastable at normal pressure.", "The gap in r²SCAN is typically 20 to 30% too narrow, by our tests."], "caution": "Some of these results are doubtful; see the notes after them.", "values": {"host_band_gap_eV": 3.91, "stable_charges": [1, 0], "transition_levels": [{"charges": "+1/0", "above_valence_band_eV": 3.88, "below_conduction_band_eV": 0.02, "kind": "shallow donor"}]}, "structure": {"cell": {"a": 5.546, "b": 9.874, "c": 14.359}, "sites": [["Ba", "8f", 0, 0.1629, 0.0806], ["Ge", "8f", 0, -0.0041, 0.359], ["Ge", "8f", 0, 0.1721, 0.8176], ["O", "8e", 0.25, 0.2536, 0.25], ["O", "8f", 0, -0.0055, 0.2386], ["O", "8f", 0, 0.1676, 0.3989], ["O", "16g", 0.2437, 0.0903, 0.9063]], "relaxed_in": "r²SCAN", "starting_structure": "a measured one from the Crystallography Open Database"}, "ground_state": {"method": "r²SCAN", "program": "our DFT code", "energy_above_hull_meV_per_atom": 29, "magnetic_order": "none"}, "notes_on_the_results": {"notes": ["VASP then ran HSE06 on three of the defect's structures and on the perfect cell, with the atoms held. Those are the states that were stable in r²SCAN or might become so, and the hybrid hasn't tested any other charge. The valence-band top is the perfect cell's highest level, moved by r²SCAN's step from its k-point to the true top, and the gap of 3.9 eV is HSE06's by our DFT code.", "As the Fermi level rises through the gap, the defect's charge goes from +1 to 0. (+1/0) is shallow: no deeper state of its electron was found, and a hydrogen-like model with a calculated band mass of 0.32 free-electron masses binds it by roughly 0.024 eV. No negative state was found to be stable in the gap (though the crossing (+1/−1) lies only 0.06 eV inside the conduction band).", "Counting from the valence-band top, the study from r²SCAN's energies, in the same gap, has (+1/−1) at 3.88 eV.", "At a charge of +1, it has 1 O at 1.01 Å.", "A shallow level's depth isn't the hybrid's own, since the model takes its mass and permittivity from the study in r²SCAN. HSE06 often makes so wide a gap too narrow, by a few tenths of an eV or, in the widest, by over 2 eV, so levels may lie further from one edge or both than is given, and one just inside the true gap may be missed."]}, "run_times": {"this_property": ["Our DFT code, r²SCAN single point (32 atoms, 32 k-points): 18 s on 4 vCPUs (AMD EPYC).", "Our DFT code, HSE06 single point (32 atoms, 32 k-points): 2.7 min on 16 vCPUs (AMD EPYC).", "Our DFT code, r²SCAN single point with band energies (32 atoms, 54 k-points, bands at 4 k-points): 33 s on 4 vCPUs (AMD EPYC).", "Our DFT code, r²SCAN DFPT Γ-point phonons, permittivity and Born charges with their ground state (32 atoms, 50 k-points, further k-points of its own for the field's response): 3.4 min on 16 vCPUs (AMD EPYC).", "pydefect, finite-size charge corrections, 19 runs: 2 to 3 s each on 4 vCPUs (AMD EPYC), summing to 41 s.", "Its runs, timed or not, include those on the perfect crystal, and the semilocal search for the defect's structures."]}}